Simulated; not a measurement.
{"formula": "C13H17BCl2N2", "space_group": "Cc", "property": "electric field gradients and quadrupole couplings", "method": {"name": "r²SCAN+rVV10", "program": "dft", "known_error": "In our tests on 74 crystals, 83 quadrupole couplings of various elements lay typically 10% from the measured ones, and within 25% four times in five, though small ones can be far off."}, "notes": ["The gradients are for atoms at rest. Vzz is the tensor's principal value of largest size. A coupling is the size of eQVzz/h, for the isotope's tabulated quadrupole moment Q (Stone, IAEA, INDC(NDS)-0833, 2021). A site's number counts its element's sites in the structure's order.", "Our tests had no ²H, and no ¹⁴N in a molecule. Where water or a CH₃, NH₃ or NH₄ group turns, a measured coupling is an average, and can be far smaller.", "The remaining notes are on the crystal's structure and ground state.", "In a crystal of molecules, the gap in r²SCAN+rVV10 was typically 35 to 45% narrower than by G₀W₀ in our tests."], "values": {"sites": {"C1": {"Vzz_1e21_V_per_m2": 3.0, "asymmetry": 0.21}, "C2": {"Vzz_1e21_V_per_m2": 2.9, "asymmetry": 0.16}, "C3": {"Vzz_1e21_V_per_m2": 0.99, "asymmetry": 0.27}, "C4": {"Vzz_1e21_V_per_m2": 3.11, "asymmetry": 0.01}, "C5": {"Vzz_1e21_V_per_m2": 3.6, "asymmetry": 0.32}, "C6": {"Vzz_1e21_V_per_m2": -2.13, "asymmetry": 0.76}, "C7": {"Vzz_1e21_V_per_m2": -2.89, "asymmetry": 0.19}, "C8": {"Vzz_1e21_V_per_m2": -2.19, "asymmetry": 0.57}, "C9": {"Vzz_1e21_V_per_m2": 1.14, "asymmetry": 0.12}, "C10": {"Vzz_1e21_V_per_m2": 3.84, "asymmetry": 0.18}, "C11": {"Vzz_1e21_V_per_m2": 3.04, "asymmetry": 0.12}, "C12": {"Vzz_1e21_V_per_m2": 3.05, "asymmetry": 0.16}, "C13": {"Vzz_1e21_V_per_m2": 3.65, "asymmetry": 0.22}, "H1": {"Vzz_1e21_V_per_m2": 2.78, "asymmetry": 0.08, "isotope": "2H", "quadrupole_coupling_size_MHz": 0.192, "highest_NQR_line_MHz": 0.148}, "H2": {"Vzz_1e21_V_per_m2": 2.82, "asymmetry": 0.03, "isotope": "2H", "quadrupole_coupling_size_MHz": 0.195, "highest_NQR_line_MHz": 0.148}, "H3": {"Vzz_1e21_V_per_m2": 2.91, "asymmetry": 0.06, "isotope": "2H", "quadrupole_coupling_size_MHz": 0.201, "highest_NQR_line_MHz": 0.154}, "H4": {"Vzz_1e21_V_per_m2": 2.86, "asymmetry": 0.04, "isotope": "2H", "quadrupole_coupling_size_MHz": 0.197, "highest_NQR_line_MHz": 0.15}, "H5": {"Vzz_1e21_V_per_m2": 2.83, "asymmetry": 0.05, "isotope": "2H", "quadrupole_coupling_size_MHz": 0.195, "highest_NQR_line_MHz": 0.149}, "H6": {"Vzz_1e21_V_per_m2": 2.84, "asymmetry": 0.04, "isotope": "2H", "quadrupole_coupling_size_MHz": 0.196, "highest_NQR_line_MHz": 0.149}, "H7": {"Vzz_1e21_V_per_m2": 2.71, "asymmetry": 0.03, "isotope": "2H", "quadrupole_coupling_size_MHz": 0.187, "highest_NQR_line_MHz": 0.142}, "H8": {"Vzz_1e21_V_per_m2": 2.75, "asymmetry": 0.03, "isotope": "2H", "quadrupole_coupling_size_MHz": 0.19, "highest_NQR_line_MHz": 0.144}, "H9": {"Vzz_1e21_V_per_m2": 2.7, "asymmetry": 0.08, "isotope": "2H", "quadrupole_coupling_size_MHz": 0.186, "highest_NQR_line_MHz": 0.144}, "H10": {"Vzz_1e21_V_per_m2": 2.81, "asymmetry": 0.1, "isotope": "2H", "quadrupole_coupling_size_MHz": 0.194, "highest_NQR_line_MHz": 0.15}, "H11": {"Vzz_1e21_V_per_m2": 2.7, "asymmetry": 0.08, "isotope": "2H", "quadrupole_coupling_size_MHz": 0.187, "highest_NQR_line_MHz": 0.144}, "H12": {"Vzz_1e21_V_per_m2": 2.84, "asymmetry": 0.05, "isotope": "2H", "quadrupole_coupling_size_MHz": 0.196, "highest_NQR_line_MHz": 0.15}, "H13": {"Vzz_1e21_V_per_m2": 2.84, "asymmetry": 0.05, "isotope": "2H", "quadrupole_coupling_size_MHz": 0.196, "highest_NQR_line_MHz": 0.15}, "H14": {"Vzz_1e21_V_per_m2": 2.73, "asymmetry": 0.08, "isotope": "2H", "quadrupole_coupling_size_MHz": 0.189, "highest_NQR_line_MHz": 0.145}, "H15": {"Vzz_1e21_V_per_m2": 2.78, "asymmetry": 0.05, "isotope": "2H", "quadrupole_coupling_size_MHz": 0.192, "highest_NQR_line_MHz": 0.146}, "H16": {"Vzz_1e21_V_per_m2": 2.74, "asymmetry": 0.09, "isotope": "2H", "quadrupole_coupling_size_MHz": 0.189, "highest_NQR_line_MHz": 0.146}, "H17": {"Vzz_1e21_V_per_m2": 2.91, "asymmetry": 0.05, "isotope": "2H", "quadrupole_coupling_size_MHz": 0.201, "highest_NQR_line_MHz": 0.153}, "B": {"Vzz_1e21_V_per_m2": -2.08, "asymmetry": 0.58, "isotope": "11B", "quadrupole_coupling_size_MHz": 2.04, "highest_NQR_line_MHz": 1.08}, "N1": {"Vzz_1e21_V_per_m2": -5.03, "asymmetry": 0.12, "isotope": "14N", "quadrupole_coupling_size_MHz": 2.49, "highest_NQR_line_MHz": 1.94}, "N2": {"Vzz_1e21_V_per_m2": -5.01, "asymmetry": 0.06, "isotope": "14N", "quadrupole_coupling_size_MHz": 2.47, "highest_NQR_line_MHz": 1.89}, "Cl1": {"Vzz_1e21_V_per_m2": 20.5, "asymmetry": 0.11, "Vzz_axis": "towards a neighbouring B", "isotope": "35Cl", "quadrupole_coupling_size_MHz": 40.5, "highest_NQR_line_MHz": 20.3}, "Cl2": {"Vzz_1e21_V_per_m2": 20.2, "asymmetry": 0.11, "Vzz_axis": "towards a neighbouring B", "isotope": "35Cl", "quadrupole_coupling_size_MHz": 39.8, "highest_NQR_line_MHz": 19.9}}}, "structure": {"cell": {"a": 14.963, "b": 7.358, "c": 13.061, "beta": 109.73}, "sites": [["C", "4a", 0, 0.0086, 0], ["C", "4a", 0.0026, 0.1334, 0.6966], ["C", "4a", 0.0186, 0.478, 0.971], ["C", "4a", 0.0774, 0.0404, 0.0939], ["C", "4a", 0.0804, 0.0279, 0.695], ["C", "4a", 0.091, 0.3931, 0.4619], ["C", "4a", 0.1518, 0.1744, 0.3839], ["C", "4a", 0.1777, 0.3478, 0.5337], ["C", "4a", 0.229, 0.4138, 0.645], ["C", "4a", 0.3081, 0.1401, 0.5351], ["C", "4a", 0.4229, 0.4077, 0.0042], ["C", "4a", 0.4249, 0.335, 0.1034], ["C", "4a", 0.4923, 0.1925, 0.7754], ["H", "4a", 0.0006, 0.2342, 0.2073], ["H", "4a", 0.0099, 0.363, 0.9156], ["H", "4a", 0.0029, 0.1922, 0.7728], ["H", "4a", 0.0393, 0.4242, 0.0533], ["H", "4a", 0.1366, 0.1194, 0.0877], ["H", "4a", 0.1904, 0.4745, 0.1656], ["H", "4a", 0.2368, 0.3061, 0.7052], ["H", "4a", 0.2997, 0.464, 0.6526], ["H", "4a", 0.3153, 0.0987, 0.6176], ["H", "4a", 0.3175, 0.0232, 0.4897], ["H", "4a", 0.3607, 0.2437, 0.5364], ["H", "4a", 0.3619, 0.3843, 0.9316], ["H", "4a", 0.3655, 0.2545, 0.1079], ["H", "4a", 0.4306, 0.2444, 0.7929], ["H", "4a", 0.4496, 0.0438, 0.952], ["H", "4a", 0.4814, 0.0484, 0.7556], ["H", "4a", 0.5004, 0.4374, 0.423], ["B", "4a", 0.1661, 0.0151, 0.3054], ["N", "4a", 0.0773, 0.2874, 0.3702], ["N", "4a", 0.2136, 0.2147, 0.4838], ["Cl", "4a", 0.1907, 0.2036, 0.8912], ["Cl", "4a", 0.2785, 0.0791, 0.2747]], "relaxed_in": "r²SCAN+rVV10", "starting_structure": "a measured one from the Crystallography Open Database"}, "ground_state": {"method": "r²SCAN+rVV10", "program": "dft", "energy_above_hull_meV_per_atom": 176, "magnetic_order": "none"}, "notes_on_the_results": {"notes": ["By Löwdin's projections, Cl1's p orbital along the axis of Vzz holds 1.52 electrons, and the two across it 1.93 each on average; Cl2's p orbital along the axis of Vzz holds 1.53 electrons, and the two across it 1.93 each on average. These counts move charge from anions to cations, so they compare only between sites with like neighbours, and to about 0.03 electron. In our tests such counts followed large changes of a gradient, but not always those of about 10%."]}, "run_times": {"this_property": ["r²SCAN+rVV10 single point with electric field gradients (70 atoms, 64 k-points): 39 s on 16 vCPUs (Intel Xeon).", "r²SCAN+rVV10 single point (70 atoms, 64 k-points): 81 s on 16 vCPUs (Intel Xeon).", "Together these used 32 vCPU-minutes."]}}